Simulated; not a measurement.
{"formula": "FeCo14Ir", "space_group": "Amm2", "property": "relaxed structure and formation energy", "method": {"name": "r²SCAN", "program": "dft", "known_error": "On magnetic metals in our tests, it missed measured formation enthalpies by 0.08 eV per atom and volumes by 2% on average. Its competing phases and elements may have used any of our builds. Put on one zero, their energies agreed within 0.13 meV per atom in nine of ten, but about one magnetic run in fifty ended in another state."}, "notes": ["A learned potential took the relaxation's first steps, and DFT finished it. No distortion of lower symmetry was looked for, except any that an order of spins or orbitals brings, so the crystal may be unstable against one.", "The values with spin–orbit coupling rest on a further run, with no atom moved and the spins started along c. All the others leave it out.", "The hull is built from a list of measured and predicted phases of these elements, in the same method. Most of those were relaxed by a learned potential and then loosely by DFT, which in a few left the potential's cell as it was.", "In our tests the cohesive energies of 22 transition metals missed by 0.4 eV per atom on average, and a compound carries its elements' errors in proportion.", "The states at the Fermi level are averaged over about 0.1 eV.", "A label such as Co1 counts that element's sites, in the structure's order.", "The formation energy is relative to ferromagnetic bcc Fe, ferromagnetic fcc Co (lower in r²SCAN than its usual form) and fcc Ir.", "Our list of phases has no other structure of this formula, so none was compared.", "r²SCAN puts the magnetic metals Cr, Fe and Co too low in energy beside many of their compounds, so one that has been made can seem unstable, most of all where that element is among its competing phases. In our tests, the formation energies of CoSb, Co₂P, Zr₂Co, HfCo₂, FeGe, FeSi and Cr₃Si lay about 0.1 to 0.2 eV per atom above measured ones, but those of Pt's alloys with Cr or Fe (CrPt₃, FePt, FePt₃ and Fe₃Pt) lay about as far below.", "r²SCAN can give a metal moments that are too large, or that the real one lacks, and can choose the wrong order."], "values": {"formation_energy_eV_per_atom": 0.014, "energy_above_hull_meV_per_atom": 42, "cohesive_energy_eV_per_atom": 4.86, "band_gap_eV": 0.0, "states_at_fermi_level_per_eV_per_atom": 0.66, "unenhanced_sommerfeld_coefficient_mJ_per_K2_per_mol_of_atoms": 1.54, "density_g_per_cm3": 10.04, "volume_Å3_per_atom": 11.09, "magnetic_order": "ferromagnetic", "kind_of_order_is_decided_in_this_method": true, "net_moment_μB_per_formula_unit": 28.65, "formation_energy_with_spin_orbit_eV_per_atom": 0.013, "band_gap_with_spin_orbit_eV": 0.0, "states_at_fermi_level_with_spin_orbit_per_eV_per_atom": 0.66, "dimensions_of_bonding": 3, "is_polar": true, "nearest_neighbours_Å": {"Co–Co": 2.44, "Co–Ir": 2.5, "Fe–Co": 2.5}, "neighbours": {"Fe": "10 Co at 2.50 to 2.56 Å and 2 Ir at 2.51 Å [anticuboctahedron]", "Co1, Co2 and Co6": "12 Co at 2.44 to 2.52 Å [anticuboctahedron]", "Co3": "11 Co at 2.47 to 2.53 Å and 1 Fe at 2.53 Å [cuboctahedron]", "Co4": "11 Co at 2.47 to 2.54 Å and 1 Ir at 2.53 Å [cuboctahedron]", "Co5": "8 Co at 2.49 to 2.57 Å, 2 Ir at 2.50 and 2.51 Å and 2 Fe at 2.50 and 2.51 Å [anticuboctahedron]", "Co7": "10 Co at 2.44 to 2.57 Å, 1 Ir at 2.56 Å and 1 Fe at 2.56 Å [cuboctahedron]", "Ir": "10 Co at 2.50 to 2.56 Å and 2 Fe at 2.51 Å [anticuboctahedron]"}, "lowest_mixture_of_other_formulas": [{"formula": "Co", "share_of_atoms": 0.804}, {"formula": "Fe3Co4", "space_group": "I4/mmm", "share_of_atoms": 0.125, "formation_energy_eV_per_atom": -0.189, "structure_is_from": "Alexandria"}, {"formula": "FeIr7", "space_group": "Fm-3m", "share_of_atoms": 0.071, "formation_energy_eV_per_atom": -0.071, "structure_is_from": "Alexandria"}], "energy_above_that_mixture_meV_per_atom": 42}, "structure": {"cell": {"a": 8.162, "b": 5.018, "c": 8.667}, "sites": [["Fe", "2a", 0, 0, 0], ["Co", "2b", 0.5, 0, 0.1646], ["Co", "2b", 0.5, 0, 0.6662], ["Co", "4c", 0.2518, 0, 0.8289], ["Co", "4c", 0.2498, 0, 0.3281], ["Co", "4d", 0, 0.2492, 0.25], ["Co", "4e", 0.5, 0.2492, 0.914], ["Co", "8f", 0.2591, 0.2507, 0.0823], ["Ir", "2a", 0, 0, 0.5008]], "relaxed_in": "r²SCAN", "before_relaxation": {"source": "a calculated one from the Alexandria database", "space_group": "Amm2", "cell": {"a": 8.173, "b": 5.042, "c": 8.73}, "sites": [["Fe", "2a", 0, 0, 0], ["Co", "2b", 0.5, 0, 0.1658], ["Co", "2b", 0.5, 0, 0.6668], ["Co", "4c", 0.2511, 0, 0.8313], ["Co", "4c", 0.2531, 0, 0.3301], ["Co", "4d", 0, 0.2482, 0.2495], ["Co", "4e", 0.5, 0.2492, 0.9159], ["Co", "8f", 0.2571, 0.2495, 0.0844], ["Ir", "2a", 0, 0, 0.4998]]}}, "run_times": {"relaxation_and_ground_state": ["The learned potential PET-OMat, first guess at the structure, which DFT may not use (16 atoms): 9 s on 4 vCPUs (AMD EPYC).", "r²SCAN single point, 2 runs (16 atoms): 56 s (48 k-points, spin-polarised) and 75 s (256 k-points, light settings) on 4 vCPUs (Intel Xeon).", "r²SCAN single point, 51 runs (spin-polarised): from 17 s (16 atoms, 256 k-points, light settings) to 2.5 min (32 atoms, 128 k-points, light settings) on 16 vCPUs, summing to 40 min.", "r²SCAN relaxation, 4 runs (16 atoms, spin-polarised): from 26 s (240 k-points, 6 steps) to 1.9 min (1,200 k-points, 8 steps) on 16 vCPUs, summing to 5.0 min.", "r²SCAN single point with band energies (16 atoms, 1,200 k-points, bands at 219 k-points, spin-polarised): 3.0 min on 16 vCPUs (Intel Xeon).", "r²SCAN single point with density of states (16 atoms, 108 k-points, 864-point k-mesh for the density of states, spin-polarised): 59 s on 16 vCPUs (Intel Xeon).", "r²SCAN+SOC single point with density of states (16 atoms, 108 k-points, 864-point k-mesh for the density of states): 2.7 min on 16 vCPUs (Intel Xeon).", "Together these used 14 vCPU-hours."]}}